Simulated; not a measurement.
{"reaction": "SiPh(OMe)3 → SiHPh(OMe)2 + HCHO", "what": "β-Hydride elimination from OMe in trimethoxy(phenyl)silane, in the gas", "ligands": {"Ph": "phenyl", "OMe": "methoxo"}, "about": "Each species is calculated as one uncharged molecule in vacuum, in its lowest form found, whatever its form in a real solid, liquid or vapour. Molecules are chosen to fill series, and some have never been made.", "series": ["β-Hydride elimination from OMe in Si(OMe)3Z, in the gas"], "method": {"program": "The DFT code, in Gaussian basis sets, with all electrons and scalar relativity (X2C).", "structures": "Shapes, conformers and spins were searched with the learned potential OrbMol-v2. The lowest few of each spin were then relaxed in PBE0-D3(BJ), which also gave the harmonic vibrations. That used x2c-TZVPPall on C and H, and the energies' basis on other atoms.", "energies": "Single points on those structures, each with a search for lower electronic states, in x2c-TZVPPall (quadruple zeta from K on) with added diffuse functions, and with no counterpoise correction. Open shells are unrestricted, and so is a singlet where that lowers it. Each species has the spin that is lowest in ωB97M-V, which is the main method. ωB97M(2) is a double hybrid.", "CCSD(T)": "On restricted Hartree–Fock orbitals, in x2c-TZVPPall, plus MP2's change on going to x2c-QZVPPall with added diffuse functions. Hf to Hg instead have cc-pwCVTZ-PP and cc-pwCVQZ-PP, with core potentials. The valence is correlated, with any shells just under it, and the rest is frozen. It isn't extrapolated to a complete basis.", "thermal_terms": "An ideal gas at 1 bar, of rigid rotors with PBE0-D3(BJ)'s unscaled harmonic vibrations. The entropy of modes under about 100 cm⁻¹ is damped by Grimme's formula. Only one conformer counts, so entropies and free energies of floppy molecules are rough. All the methods share these terms, and the spin–orbit shift.", "charges_and_bond_orders": "Intrinsic charges and spin populations come from the DFT code's own form of intrinsic atomic orbitals, and bond orders are Wiberg–Mayer indices in similar orbitals.", "spin_orbit_coupling": "Only degenerate radicals' first-order lowering is counted, from their PBE0 orbitals, or for a free atom from the DFT code's built-in PBE atom."}, "check_against_measurements": "This kind of step is unchecked, as the check had no such case. On 16 measured enthalpies of reductive elimination (of H2, CH4, SiH4 or a halogen, mostly from groups 13 and 14), ωB97M-V is off by a mean of 11 kJ/mol (3.7%), and passes the marks that were set beforehand.", "check_of_the_search": "Of 139 random reactions that were searched again, with 2.5 times the effort and other random starts, 0 of 263 species and 2 of 32 saddles came out over 4 kJ/mol lower. The largest fall in a barrier was 41 kJ/mol (13%). The reaction enthalpies moved by a mean of 0.1 kJ/mol (0.04%). That leaves out 1 whose repeat hadn't ended.", "products_less_reactants": {"enthalpy_at_298_K_kJ_per_mol": {"ωB97M-V": 207.0, "PBE0-D3(BJ)": 210.6, "r²SCAN-D4": 212.1, "ωB97M(2)": 203.0, "CCSD(T)": 204.8}, "agreement": "The 5 values agree on its sign. They span 9 kJ/mol, or 4% of ωB97M-V's.", "its_parts_kJ_per_mol": {"ωB97M-V electronic energy": 225.8, "spin–orbit shift": 0.0, "PBE0-D3(BJ) zero-point energy": -20.8, "heating to 298 K": 2.0}, "PBE0-D3(BJ)_entropy_at_298_K_J_per_mol_K": 161, "ωB97M-V_Gibbs_energy_at_1_bar_kJ_per_mol": {"298 K": 159, "500 K": 125, "700 K": 91}, "D3(BJ)_dispersion's_part_of_PBE0's_value_kJ_per_mol": 10.1}, "barrier": {"path": "One step, in the reactant's spin, in which a hydrogen moves from the ligand's β carbon to the centre, through a four-membered ring. No other mechanism was searched, and one may be faster.", "search": "It's the lowest found in 40 tries with the learned potential OrbMol-v2, refined in PBE0-D3(BJ). Only the potential's own saddle, which lies close by, was followed downhill to both sides.", "check_against_measurements": "This reaction counts as unchecked, as the check had too few cases like it. A check on 9 measured activation energies (of β-hydride elimination from alkyls of B, Al and Ga, and of the decay of SiH4, Si2H6 and GeH4) missed its marks, as only 5 gave a saddle in PBE0. With ωB97M-V added for such saddles, 9 of the same cases give one, and ωB97M-V is off by a mean of 10 kJ/mol (6.3%), and most on Si2H6, whose saddle lies under its products. Its changes between like molecules are 83% off, and too few are clear for a verdict.", "from_the_separate_reactants_to_the_saddle_without_tunnelling": {"enthalpy_at_298_K_kJ_per_mol": {"ωB97M-V": 307.1, "PBE0-D3(BJ)": 296.0, "r²SCAN-D4": 289.7, "ωB97M(2)": 309.3, "CCSD(T)": 313.9}, "agreement": "The 5 values agree on its sign. They span 24 kJ/mol, or 8% of ωB97M-V's.", "its_parts_kJ_per_mol": {"ωB97M-V electronic energy": 321.8, "spin–orbit shift": 0.0, "PBE0-D3(BJ) zero-point energy": -12.1, "heating to 298 K": -2.5}, "PBE0-D3(BJ)_entropy_at_298_K_J_per_mol_K": -20, "ωB97M-V_Gibbs_energy_at_1_bar_kJ_per_mol": {"298 K": 313, "500 K": 315, "700 K": 317}, "D3(BJ)_dispersion's_part_of_PBE0's_value_kJ_per_mol": -1.8}, "saddle_in_PBE0-D3(BJ)": {"imaginary_wavenumber_cm⁻¹": 416, "breaking": [{"bond": "C–H", "length_Å": 1.45, "order": 0.39}, {"bond": "Si–O", "length_Å": 2.285, "order": 0.17}], "forming": [{"bond": "Si–H", "length_Å": 1.598, "order": 0.42}], "moving_hydrogen's_intrinsic_charge_e": -0.08, "centre's_intrinsic_charge_e": 1.52, "atoms_Å": "Si 0.000 0.000 0.000; C 2.679 0.275 0.705; C 3.872 -0.036 1.339; C 3.927 -1.090 2.237; C 2.783 -1.829 2.502; C 1.587 -1.513 1.878; C 1.514 -0.456 0.968; H 2.646 1.092 -0.004; H 4.761 0.546 1.127; H 4.859 -1.336 2.731; H 2.820 -2.653 3.203; H 0.690 -2.071 2.108; C -0.222 1.756 -2.035; O 0.539 1.199 -0.992; H -1.148 2.206 -1.659; H -0.483 1.002 -2.781; H 0.371 2.539 -2.510; C -1.149 -2.337 -0.889; O -0.761 -0.988 -1.031; H -0.396 -2.914 -0.348; H -2.091 -2.412 -0.348; H -1.261 -2.749 -1.893; C -1.587 0.110 1.766; O -1.227 -1.090 1.589; H -2.612 0.429 1.504; H -1.012 0.978 0.757; H -1.150 0.709 2.584"}}, "rates": {"method": "Transition-state theory for this one path, with no tunnelling or recrossing. It's capped where the step or its reverse would outrun the collisions of hard spheres 5 Å across. It's the forward rate alone, in the high-pressure limit, so a small molecule at a reactor's pressure can be far slower, and a surface far faster. The rates aren't checked against measurements, and an error of 10 kJ/mol changes one 8-fold at 300 °C. The methods share their entropies, whose error can be tenfold too, and isn't in the spread.", "200 °C": {"log10_of_the_rate_per_s": {"ωB97M-V": -21.8, "PBE0-D3(BJ)": -20.6, "r²SCAN-D4": -19.9, "ωB97M(2)": -22.0, "CCSD(T)": -22.5}, "spread_across_methods_in_powers_of_ten": 2.7, "in_ωB97M-V": {"set_by": "the saddle", "ΔH_kJ_per_mol": 306, "log10_of_the_prefactor_of_exp(−ΔH/RT)_per_s": 12.1}}, "300 °C": {"log10_of_the_rate_per_s": {"ωB97M-V": -15.7, "PBE0-D3(BJ)": -14.7, "r²SCAN-D4": -14.1, "ωB97M(2)": -15.9, "CCSD(T)": -16.3}, "spread_across_methods_in_powers_of_ten": 2.2, "in_ωB97M-V": {"set_by": "the saddle", "ΔH_kJ_per_mol": 306, "log10_of_the_prefactor_of_exp(−ΔH/RT)_per_s": 12.2}}, "400 °C": {"log10_of_the_rate_per_s": {"ωB97M-V": -11.4, "PBE0-D3(BJ)": -10.6, "r²SCAN-D4": -10.1, "ωB97M(2)": -11.6, "CCSD(T)": -12.0}, "spread_across_methods_in_powers_of_ten": 1.9, "in_ωB97M-V": {"set_by": "the saddle", "ΔH_kJ_per_mol": 306, "log10_of_the_prefactor_of_exp(−ΔH/RT)_per_s": 12.3}}}, "species": [{"species": "SiPh(OMe)3", "name": "trimethoxy(phenyl)silane", "formula": "C9H14O3Si", "spin": "singlet", "starts_relaxed": {"by the learned potential": 32, "by DFT, until clearly higher": 3}, "in_PBE0-D3(BJ)": {"bonds_to_the_centre": [{"ligand": "Ph", "count": 1, "distances_Å": {"Si–C": 1.852}, "bond_order": 0.8, "relaxed_force_constant_N_per_m": 316, "ligand's_intrinsic_charge_e": -0.31}, {"ligand": "OMe", "count": 3, "distances_Å": {"Si–O": 1.63}, "bond_order": 0.77, "relaxed_force_constant_N_per_m": 481, "ligand's_intrinsic_charge_e": -0.45}], "angles_degrees": {"C–Si–O": [107, 110, 114], "O–Si–O": [105, 107, 113]}, "centre's_charge_e": {"intrinsic": 1.68, "Bader": 3.18}, "dipole_moment_D": 0.94, "highest_filled_level_eV": -7.34, "orbital_gap_eV": 6.7, "zero_point_energy_kJ_per_mol": 578.7, "entropy_at_298_K_J_per_mol_K": 524, "strongest_harmonic_infrared_bands_[cm⁻¹,km/mol]": [[768, 156], [1147, 571], [1161, 179], [1216, 236], [3024, 183]], "atoms_Å": "Si 0.000 0.000 0.000; C 0.714 0.415 2.699; C 1.119 1.157 3.799; C 1.417 2.503 3.652; C 1.309 3.104 2.405; C 0.901 2.359 1.309; C 0.595 1.003 1.438; H 0.493 -0.640 2.824; H 1.206 0.684 4.770; H 1.736 3.085 4.508; H 1.545 4.155 2.288; H 0.823 2.831 0.337; C -2.369 -0.901 0.892; O -1.619 -0.178 -0.056; H -3.413 -0.894 0.578; H -2.302 -0.442 1.883; H -2.028 -1.938 0.959; C 0.030 0.437 -2.647; O 0.450 0.793 -1.348; H 0.329 -0.585 -2.896; H -1.056 0.517 -2.744; H 0.500 1.120 -3.354; C 1.979 -1.809 0.153; O 0.600 -1.522 0.087; H 2.481 -1.553 -0.785; H 2.097 -2.879 0.330; H 2.466 -1.263 0.967"}}, {"species": "SiHPh(OMe)2", "name": "dimethoxy(phenyl)silane", "formula": "C8H12O2Si", "spin": "singlet", "starts_relaxed": {"by the learned potential": 32, "by DFT, until clearly higher": 3}, "in_PBE0-D3(BJ)": {"bonds_to_the_centre": [{"ligand": "H", "count": 1, "distances_Å": {"Si–H": 1.482}, "bond_order": 0.88, "relaxed_force_constant_N_per_m": 285, "ligand's_intrinsic_charge_e": -0.17}, {"ligand": "Ph", "count": 1, "distances_Å": {"Si–C": 1.855}, "bond_order": 0.84, "relaxed_force_constant_N_per_m": 311, "ligand's_intrinsic_charge_e": -0.29}, {"ligand": "OMe", "count": 2, "distances_Å": {"Si–O": 1.639}, "bond_order": 0.78, "relaxed_force_constant_N_per_m": 464, "ligand's_intrinsic_charge_e": -0.46}], "angles_degrees": {"C–Si–H": [114], "C–Si–O": [105, 111], "H–Si–O": [103, 110], "O–Si–O": [113]}, "centre's_charge_e": {"intrinsic": 1.38, "Bader": 3.04}, "dipole_moment_D": 0.94, "highest_filled_level_eV": -7.37, "orbital_gap_eV": 6.66, "zero_point_energy_kJ_per_mol": 487.8, "entropy_at_298_K_J_per_mol_K": 467, "strongest_harmonic_infrared_bands_[cm⁻¹,km/mol]": [[832, 252], [880, 192], [1145, 402], [1215, 179], [2230, 131]], "atoms_Å": "Si 0.000 0.000 0.000; H -1.359 -0.273 -0.525; C 0.396 0.698 2.736; C 0.538 0.423 4.088; C 0.489 -0.887 4.539; C 0.300 -1.924 3.636; C 0.158 -1.646 2.286; C 0.202 -0.332 1.814; H 0.439 1.722 2.385; H 0.689 1.233 4.791; H 0.600 -1.102 5.595; H 0.264 -2.949 3.986; H 0.014 -2.465 1.588; C 2.341 -1.128 -0.678; O 0.953 -0.993 -0.891; H 2.877 -0.219 -0.968; H 2.701 -1.955 -1.290; H 2.568 -1.343 0.371; C 0.204 2.265 -1.418; O 0.365 1.586 -0.194; H 0.957 1.950 -2.148; H -0.788 2.091 -1.847; H 0.321 3.334 -1.237"}}, {"species": "HCHO", "name": "formaldehyde", "formula": "CH2O", "smiles": "C=O", "spin": "singlet"}], "run_times": ["search over shapes, conformers and spins, with the learned potential OrbMol-v2, 3 runs (4 to 27 atoms): 12 to 100 s each on 4 vCPUs (AMD EPYC, Intel Xeon).", "PBE0-D3(BJ) relaxations and vibrations, in the DFT code (27 atoms): 103 s on 16 vCPUs (AMD EPYC).", "single points in four functionals, with PBE0's charges and bond orders, in the DFT code, 2 runs (27 atoms): 78 to 97 s each on 16 vCPUs (AMD EPYC).", "PBE0-D3(BJ) relaxations and vibrations, in the DFT code (23 atoms): 116 s on 8 vCPUs (AMD EPYC).", "single points in four functionals, with PBE0's charges and bond orders, in the DFT code (23 atoms): 90 s on 8 vCPUs (AMD EPYC).", "PBE0-D3(BJ) relaxations and vibrations, in the DFT code (4 atoms): 8 s on 4 vCPUs (AMD EPYC).", "single points in four functionals, with PBE0's charges and bond orders, in the DFT code (4 atoms): 11 s on 4 vCPUs (AMD EPYC).", "CCSD(T) in a triple-zeta basis, and MP2 in a quadruple-zeta one, in the DFT code, 2 runs (27 atoms): 40 to 44 s each on one H200.", "CCSD(T) in a triple-zeta basis, and MP2 in a quadruple-zeta one, in the DFT code (23 atoms): 393 s on 32 vCPUs (AMD EPYC).", "CCSD(T) in a triple-zeta basis, and MP2 in a quadruple-zeta one, in the DFT code (4 atoms): 4 s on 4 vCPUs (AMD EPYC).", "search for the saddle point, with the learned potential OrbMol-v2 (27 atoms): 846 s on 4 vCPUs (AMD EPYC).", "PBE0-D3(BJ) saddle search and vibrations, in the DFT code (27 atoms): 80 s on 16 vCPUs (AMD EPYC)."]}